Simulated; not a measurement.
{"formula": "ErRhSi", "space_group": "Pnma", "property": "orbital make-up of the electronic states", "method": {"name": "r²SCAN, with Löwdin's projections of the states", "program": "our DFT code", "known_error": "In our tests on 61 crystals, our DFT code and VASP agreed within 0.05 eV on a centre and 1 point on a share nine times in ten, but another choice of orbitals often changes a share by 10 to 60% of itself, and typically moves a centre by 0.1 eV, or by 0.3 for an early metal's d and 0.7 for a metal's p."}, "notes": ["Our DFT code projects the states on free atoms' orbitals, made orthogonal by Löwdin's method, and our own script averages over energy, so counts and shares are approximate.", "A shell's centre is the mean energy of the middle 80% of its filled states, over all its element's atoms, and its marks are the means around their 10% and 90% points. Its count includes its share of the bonds, so a formally empty shell has one too.", "Energies are from the Fermi level, and states are counted down to −12 eV, or −17 for Er 5d and Si 3p. A shell may have gaps between its marks, so its centre is a mean and needn't be a level. Weight in a distant band can pull a mark far out, and the centre too.", "Densities of states are of both spins, and are converged to about 5%, except beside narrow peaks and in dips. Those at the Fermi level are averaged over about 0.1 eV, so beside a steep edge they take in its tail.", "The rest of the states lies in shells that aren't named, such as most elements' outer s, or in no orbital, as between the atoms. Most metals' empty p shells aren't projected on, so their neighbours' counts and shares take in part of that weight.", "The d shell of Er is wide enough to take in part of the neighbours' states, so its weight in the filled states and at the Fermi level can be too high.", "The remaining notes are on the crystal's structure and ground state.", "Er is calculated as trivalent, with its 4f electrons held in the core, so their moment and levels are left out. Its PAW file is pslibrary's, regenerated with an added f projector that was set by agreement with VASP."], "structure": {"cell": {"a": 6.812, "b": 4.203, "c": 7.331}, "sites": [["Er", "4c", 0.0002, 0.25, 0.1911], ["Rh", "4c", 0.3468, 0.25, 0.9323], ["Si", "4c", 0.2049, 0.25, 0.6052]], "relaxed_in": "r²SCAN", "starting_structure": "a calculated one from the Materials Project"}, "values": {"filled_shells": {"Er 5d": {"electrons_per_atom": 2.2, "centre_eV": -2.76, "lower_mark_eV": -7.3, "upper_mark_eV": -0.5}, "Rh 4d": {"electrons_per_atom": 8.3, "centre_eV": -3.05, "lower_mark_eV": -4.8, "upper_mark_eV": -1.4}, "Si 3p": {"electrons_per_atom": 2.9, "centre_eV": -3.32, "lower_mark_eV": -5.2, "upper_mark_eV": -0.7}}, "states_at_the_fermi_level_per_eV_per_atom": 0.39, "mean_states_per_eV_per_atom_in_ranges_from_the_fermi_level": {"−1.5 to 0 eV": 0.56, "−0.3 to 0 eV": 0.49, "0 to 0.3 eV": 0.43, "0 to 1.5 eV": 0.48}, "shares_at_the_fermi_level_percent": {"Er 5d": 36, "Rh 4d": 30, "Si 3p": 25, "the rest": 9}, "states_at_the_fermi_level_per_eV_per_atom_of_its_element": {"Er 5d": 0.43, "Rh 4d": 0.35, "Si 3p": 0.3}}, "ground_state": {"method": "r²SCAN", "program": "our DFT code", "energy_above_hull_meV_per_atom": 0, "magnetic_order_without_4f_moments": "none"}, "notes_on_the_results": {"notes": ["Within 1.5 eV of the Fermi level the density of states, per eV and atom and averaged over about 0.1 eV, is highest (0.79) at −0.90 eV. Within 1.5 eV of the Fermi level it is lowest (0.32) at +1.40 eV."]}, "run_times": {"this_property": ["Our DFT code, r²SCAN single point with density of states (12 atoms, 225 k-points, 1,440-point k-mesh for the density of states): 31 s on 16 vCPUs (AMD EPYC)."]}}